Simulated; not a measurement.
{"molecule": "PdO", "what": "How palladium monoxide ionises, takes up an electron and breaks into ions, in the gas", "formula": "OPd", "about": "Each species is calculated as one molecule in vacuum, in its lowest form found. Molecules are chosen to fill series, and some have never been made.", "series": ["The ions of MO, in the gas", "Ions by the loss of O from MO, in the gas"], "method": {"program": "PySCF 2.15.1, with density fitting. Our own code converges most of its orbitals, by direct minimisation, moves the atoms, and does some of its sums in a faster order.", "structures": "Relaxed in ωB97X-D3(BJ) and def2-TZVP (def2-SVP on C and H past 12 atoms), with core potentials beyond Kr, and with diffuse s and p functions for an anion. Differences of its forces gave the harmonic vibrations. Hirshfeld's charges and spins rest on spherical, spin-restricted Hartree–Fock atoms in their ground configurations, with fractional fillings.", "search": "A neutral's shapes, conformers and spins were searched with the learned potential OrbMol-v2, and then with DFT. Each ion was relaxed in its likely spins, first in def2-SVP, from the neutral's structure, from forms that the potential proposed and, with up to 8 atoms, from stretched and bent ones. It's the lowest form that any start reached, even if its bonds changed. Other isomers weren't searched for, and may lie lower.", "energies": "Differences of single points on those structures, with all electrons and scalar relativity (X2C), in x2c-TZVPPall with diffuse s, p and d functions (on H, x2c-TZVPall with a diffuse s). Each electronic state is the lowest found in ωB97X-D3(BJ), and the other methods start from it. Open shells are unrestricted, and so is a singlet where that was found to lower it. The main method is ωB97M-V, whose VV10 term is added after convergence, and B2GP-PLYP is a double hybrid. Each species has the spin that is lowest in ωB97M-V, unless all three other functionals put another lower. PBE0, and r²SCAN more so, tend to spread a hole or an extra electron too widely, which makes such ions too stable. An anion counts only if it holds its electron, in ωB97M-V and at its own structure, since the energy of one that doesn't depends on the basis.", "CCSD(T)": "On BHandHLYP's determinant of the same state, in x2c-QZVPPall with diffuse s to f functions (on H, x2c-TZVPPall with diffuse s and p). The empty orbitals are cut to the natural ones with fillings over about 10⁻⁴, and MP2 adds the rest. The valence is correlated, with the outer core of groups 1 to 12 and the filled d shell of groups 13 and 14. It isn't extrapolated to a complete basis.", "shared_terms": "Every method's value includes the same spin–orbit shift, from two-component X2C with Boettger's screening, in a split-valence basis, with 30% exact and 70% non-collinear Slater exchange, whose spin part is scaled where a transition metal's spin would otherwise change. In tests that scaling itself lowered a state by up to 0.14 eV (2% of an ionisation energy), and which states had it isn't recorded. The shift can also miss much of a degenerate level's lowering, which matters most in small radicals of heavy metals. Adiabatic values and thresholds are for 0 K, with the same unscaled zero-point energies. Vertical ones have none. An affinity is positive where the anion lies below the neutral."}, "checks_against_measurements": ["On 24 measured vertical ionisation energies of transition metals' compounds (d⁰ and d¹⁰ halides and oxides, metallocenes and two carbonyls), ωB97M-V is off by a mean of 0.22 eV (2.3%), which passes the limit of 5% that was set beforehand, as do its trends. It had no case like this one, so this counts as unchecked.", "On 23 measured adiabatic ionisation energies of transition metals' compounds (small oxides, carbonyls, Cp compounds and three monofluorides), ωB97M-V is off by a mean of 0.22 eV (2.9%), which passes the limit of 5% that was set beforehand, as do its trends. It had no case like this one, so this counts as unchecked.", "On 36 measured adiabatic electron affinities of transition metals' compounds (mostly oxides and carbonyls, with only two halides), ωB97M-V is off by a mean of 0.20 eV (9.8%), which passes the limit of 12% that was set beforehand, as do its trends. It had no case like this one, so this counts as unchecked.", "On 14 measured vertical detachment energies (two thirds of them of metal halides' closed-shell anions), ωB97M-V is off by a mean of 0.13 eV (2.7%), but that is too few to judge. It gave no value for 1 more. Its mean signed error is -2.0%, and its largest is 0.22 eV. Its differences between related molecules are 17% off, and 5 of the 5 that are clearly not zero have the right sign. The other methods' mean errors are PBE0-D3(BJ) 11.1% on 14, r²SCAN-D4 15.0% on 14, B2GP-PLYP-D3(BJ) 5.4% on 14, CCSD(T) 1.2% on 14.", "On 16 measured thresholds of dissociative ionisation (of halomethanes, three hydrides and three carbonyls), ωB97M-V is off by a mean of 0.25 eV (2.1%), which passes the limit of 3% that was set beforehand, as do its trends. It had no case like this one, so this counts as unchecked.", "Vertical affinities and the other thresholds have no check of their own."], "check_of_the_search": "120 of these molecules, of up to 25 atoms, were drawn at random and calculated again from other starts, with twice the search. Of 63 main-group ones, 59 kept their ionisation energies and adiabatic affinity within 0.05 eV (about 0.5% of an ionisation energy), and in 1 a value changed by over 0.2 eV or only one search found the ion. Of 57 with a transition metal, 54 kept their ionisation energies and adiabatic affinity within 0.05 eV (about 0.5% of an ionisation energy), and in none a value changed by over 0.2 eV or only one search found the ion.", "check_in_a_second_code": "Psi4 1.11 repeated ωB97M-V's single points for 56 small molecules drawn at random, from its own first guess and with no search for the electronic state. Of 99 adiabatic ionisation energies and affinities, 88 agree within 0.02 eV (about 0.2% of an ionisation energy, or 1% of an affinity), and 9 differ by over 0.1 eV. In 8 of those Psi4's total energies are the higher, as they would be if it stopped in a higher state. The median difference is 0.3 meV. ", "doubts": ["Some of these results are doubtful; see the notes after them."], "ionisation": {"vertical_ionisation_energy": {"eV": {"ωB97M-V": 8.93, "PBE0-D3(BJ)": 8.89, "r²SCAN-D4": 8.81, "B2GP-PLYP-D3(BJ)": 9.06, "CCSD(T)": 8.86}, "agreement": "They agree on its sign, and span 0.25 eV (3% of ωB97M-V's).", "of_which_eV": {"spin–orbit": 0.01}}, "adiabatic_ionisation_energy": {"eV": {"ωB97M-V": 8.9, "PBE0-D3(BJ)": 8.85, "r²SCAN-D4": 8.75, "B2GP-PLYP-D3(BJ)": 9.0, "CCSD(T)": 8.8}, "agreement": "They agree on its sign, and span 0.25 eV (3% of ωB97M-V's).", "of_which_eV": {"zero-point": 0.01, "spin–orbit": 0.01}}, "the_ion's_relaxation_from_the_neutral's_structure_in_ωB97M-V_eV": -0.04, "the_orbital_that_is_emptied_in_ωB97M-V": {"percent_on": {"O 2p": 76, "Pd 4d": 22}, "rms_radius_Å": 1.3, "without_that_electron_it_is_a": "quartet"}}, "attachment": {"vertical_electron_affinity": {"eV": {"ωB97M-V": 1.4, "PBE0-D3(BJ)": 1.54, "r²SCAN-D4": 1.8, "B2GP-PLYP-D3(BJ)": 1.31, "CCSD(T)": 1.82}, "agreement": "They agree on its sign, and span 0.51 eV (36% of ωB97M-V's).", "of_which_eV": {"spin–orbit": 0.01}}, "adiabatic_electron_affinity": {"eV": {"ωB97M-V": 1.4, "PBE0-D3(BJ)": 1.55, "r²SCAN-D4": 1.81, "B2GP-PLYP-D3(BJ)": 1.33, "CCSD(T)": 1.83}, "agreement": "They agree on its sign, and span 0.50 eV (36% of ωB97M-V's).", "of_which_eV": {"zero-point": 0.0, "spin–orbit": 0.02}}, "anion's_vertical_detachment_energy": {"eV": {"ωB97M-V": 1.41, "PBE0-D3(BJ)": 1.54, "r²SCAN-D4": 1.81, "B2GP-PLYP-D3(BJ)": 1.33, "CCSD(T)": 1.82}, "agreement": "They agree on its sign, and span 0.49 eV (35% of ωB97M-V's).", "of_which_eV": {"spin–orbit": 0.01}}, "the_ion's_relaxation_from_the_neutral's_structure_in_ωB97M-V_eV": 0.0, "the_extra_electron's_orbital_in_the_relaxed_anion_in_ωB97M-V": {"percent_on": {"Pd 4d": 34, "Pd 5s": 30, "O 2p": 18, "beyond the free atoms' filled and partly filled shells": 18}, "rms_radius_Å": 1.8, "without_that_electron_it_is_a": "triplet"}}, "breaking": {"a_threshold_is": "The least energy that an electron has to bring, for two parts at rest in their lowest forms. An ion can appear later than that, since no barrier or rate of breaking is calculated, and attachment happens only at the molecule's resonances, which aren't calculated either. A negative threshold means that the step gives out energy. To break a bond into neutrals or an ion pair, an electron usually has to excite the molecule first, which can take several eV more than the energy given. Only the breaks that are listed were calculated, and another, such as one within a ligand or the loss of H2 or HX, may need less.", "breaks": [{"parts": [{"species": "Pd", "name": "palladium atom", "spins": {"Pd": "singlet", "Pd⁺": "doublet", "Pd⁻": "doublet"}, "in_ωB97M-V_eV": {"adiabatic ionisation energy": 8.28, "adiabatic electron affinity": 0.2}}, {"species": "O", "name": "oxygen atom", "spins": {"O": "triplet", "O⁺": "quartet", "O⁻": "doublet"}, "in_ωB97M-V_eV": {"adiabatic ionisation energy": 13.79, "adiabatic electron affinity": 1.47}}], "thresholds": [{"bond dissociation energy at 0 K": "PdO → Pd + O", "eV": {"ωB97M-V": 2.15, "PBE0-D3(BJ)": 2.4, "r²SCAN-D4": 2.96, "B2GP-PLYP-D3(BJ)": 2.05, "CCSD(T)": 2.31}, "agreement": "They agree on its sign, and span 0.91 eV (42% of ωB97M-V's).", "of_which_eV": {"zero-point": -0.03, "spin–orbit": 0.04}}, {"dissociative ionisation": "e⁻ + PdO → Pd⁺ + O + 2 e⁻", "eV": {"ωB97M-V": 10.43, "PBE0-D3(BJ)": 10.68, "r²SCAN-D4": 11.29, "B2GP-PLYP-D3(BJ)": 10.37, "CCSD(T)": 10.54}, "agreement": "They agree on its sign, and span 0.92 eV (9% of ωB97M-V's).", "of_which_eV": {"zero-point": -0.03, "spin–orbit": -0.12}, "dissociation_energy_of_PdO⁺_into_these_in_ωB97M-V_eV": 1.53}, {"dissociative ionisation": "e⁻ + PdO → Pd + O⁺ + 2 e⁻", "eV": {"ωB97M-V": 15.93, "PBE0-D3(BJ)": 16.23, "r²SCAN-D4": 16.65, "B2GP-PLYP-D3(BJ)": 15.7, "CCSD(T)": 15.81}, "agreement": "They agree on its sign, and span 0.95 eV (6% of ωB97M-V's).", "of_which_eV": {"zero-point": -0.03, "spin–orbit": 0.04}, "dissociation_energy_of_PdO⁺_into_these_in_ωB97M-V_eV": 7.04}, {"dissociative attachment": "e⁻ + PdO → Pd⁻ + O", "eV": {"ωB97M-V": 1.95, "PBE0-D3(BJ)": 1.82, "r²SCAN-D4": 2.19, "B2GP-PLYP-D3(BJ)": 1.6, "CCSD(T)": 1.77}, "agreement": "They agree on its sign, and span 0.59 eV (30% of ωB97M-V's).", "of_which_eV": {"zero-point": -0.03, "spin–orbit": 0.03}, "dissociation_energy_of_PdO⁻_into_these_in_ωB97M-V_eV": 3.35}, {"dissociative attachment": "e⁻ + PdO → Pd + O⁻", "eV": {"ωB97M-V": 0.68, "PBE0-D3(BJ)": 1.03, "r²SCAN-D4": 1.48, "B2GP-PLYP-D3(BJ)": 0.68, "CCSD(T)": 0.92}, "agreement": "They agree on its sign, and span 0.80 eV (118% of ωB97M-V's).", "of_which_eV": {"zero-point": -0.03, "spin–orbit": 0.04}, "dissociation_energy_of_PdO⁻_into_these_in_ωB97M-V_eV": 2.08}, {"ion pair": "e⁻ + PdO → Pd⁺ + O⁻ + e⁻", "eV": {"ωB97M-V": 8.96, "PBE0-D3(BJ)": 9.31, "r²SCAN-D4": 9.8, "B2GP-PLYP-D3(BJ)": 8.99, "CCSD(T)": 9.15}, "agreement": "They agree on its sign, and span 0.84 eV (9% of ωB97M-V's).", "of_which_eV": {"zero-point": -0.03, "spin–orbit": -0.12}}]}], "notes": ["In ωB97M-V the lowest dissociative ionisation here is e⁻ + PdO → Pd⁺ + O + 2 e⁻, at 10.43 eV. It's the lowest in the other methods too.", "In ωB97M-V the lowest dissociative attachment here is e⁻ + PdO → Pd + O⁻, at 0.68 eV. It's the lowest in the other methods too."]}, "structures": [{"species": "PdO", "spin": "triplet", "⟨S²⟩_in_ωB97M-V": 2.01, "spins_relaxed": ["singlet", "triplet", "quintet"], "electronic_energies_of_other_low_spins_over_this_one_eV": {"singlet": {"ωB97M-V": 0.2, "PBE0-D3(BJ)": 0.17, "r²SCAN-D4": 0.14, "B2GP-PLYP-D3(BJ)": 0.18, "note": "This is a mixture of spins (⟨S²⟩ is 1.01 in ωB97M-V), so the pure singlet's gap may differ much. It's probably about twice as large."}}, "starts_relaxed": {"by the learned potential": 22, "by DFT": 9}, "in_ωB97X-D3(BJ)": {"parts": [{"part": "Pd", "count": 1, "Hirshfeld_charge_e": 0.41, "Hirshfeld_spin": 0.92}, {"part": "O", "count": 1, "distances_Å": {"Pd–O": 1.85}, "Hirshfeld_charge_e": -0.41, "Hirshfeld_spin": 1.08}], "zero_point_energy_eV": 0.034, "harmonic_wavenumbers_cm⁻¹": "553", "atoms_Å": "Pd 0.000 0.000 0.000; O -0.749 -1.644 -0.395"}}, {"species": "PdO⁺", "spin": "quartet", "⟨S²⟩_in_ωB97M-V": 3.77, "spins_relaxed": ["doublet", "quartet"], "electronic_energies_of_other_low_spins_over_this_one_eV": {"doublet": {"ωB97M-V": 0.46, "PBE0-D3(BJ)": 0.41, "r²SCAN-D4": 0.41, "B2GP-PLYP-D3(BJ)": 0.43, "note": "This is a mixture of spins (⟨S²⟩ is 1.76 in ωB97M-V), so the pure doublet's gap may differ much."}}, "starts_relaxed": {"by DFT": 8}, "in_ωB97X-D3(BJ)": {"parts": [{"part": "Pd", "count": 1, "Hirshfeld_charge_e": 0.98, "Hirshfeld_spin": 1.34}, {"part": "O", "count": 1, "distances_Å": {"Pd–O": 1.779}, "Hirshfeld_charge_e": 0.02, "Hirshfeld_spin": 1.66}], "zero_point_energy_eV": 0.04, "harmonic_wavenumbers_cm⁻¹": "646", "atoms_Å": "Pd 0.000 0.000 0.000; O -0.659 -1.613 -0.360"}}, {"species": "PdO⁻", "spin": "doublet", "⟨S²⟩_in_ωB97M-V": 0.8, "spins_relaxed": ["doublet", "quartet"], "starts_relaxed": {"by DFT": 8}, "in_ωB97X-D3(BJ)": {"parts": [{"part": "Pd", "count": 1, "Hirshfeld_charge_e": -0.32, "Hirshfeld_spin": 0.26}, {"part": "O", "count": 1, "distances_Å": {"Pd–O": 1.832}, "Hirshfeld_charge_e": -0.68, "Hirshfeld_spin": 0.74}], "zero_point_energy_eV": 0.035, "harmonic_wavenumbers_cm⁻¹": "563", "atoms_Å": "Pd 0.000 0.000 0.000; O -0.679 -1.661 -0.371"}}], "notes_on_the_results": {"doubts": ["ωB97M-V is 0.43 eV from CCSD(T) for the adiabatic electron affinity (and over 0.35 eV for the anion's vertical detachment energy and the vertical electron affinity), so the main value is unsure.", "The spin–orbit shift, which is only rough for a transition metal's ions, is 0.12 eV for e⁻ + PdO → Pd⁺ + O⁻ + e⁻ (and over 0.1 eV for 1 more threshold).", "In the reference determinant of B2GP-PLYP-D3(BJ), PdO⁻ is a mixture of spins (⟨S²⟩ is 1.48, against 0.75 for a pure doublet), which makes B2GP-PLYP-D3(BJ) less sure.", "In the reference determinant of B2GP-PLYP-D3(BJ), PdO⁻ at the neutral's structure is a mixture of spins (⟨S²⟩ is 1.49, against 0.75 for a pure doublet), which makes B2GP-PLYP-D3(BJ) less sure."]}, "run_times": ["search over shapes, conformers and spins, with the learned potential OrbMol-v2 (2 atoms): 18 s on 4 vCPUs (AMD EPYC).", "ωB97X-D3(BJ) relaxations of a neutral species, with its vibrations, and its single points in four functionals and with spin–orbit coupling, and its ions at that structure, its Hartree–Fock orbitals and its dipole in small fields, in PySCF, 3 runs (1 to 2 atoms): 36 to 304 s each on 4 vCPUs (AMD EPYC).", "CCSD(T) in a quadruple-zeta basis, in PySCF, 3 runs (2 atoms): 53 to 173 s each on 8 vCPUs (AMD EPYC).", "ωB97X-D3(BJ) relaxations of a cation, with its vibrations, and its single points in four functionals and with spin–orbit coupling, in PySCF, 3 runs (1 to 2 atoms): 7 to 156 s each on 4 vCPUs (AMD EPYC).", "ωB97X-D3(BJ) relaxations of an anion, with its vibrations, and its single points in four functionals and with spin–orbit coupling, in PySCF, 3 runs (1 to 2 atoms): 10 to 137 s each on 4 vCPUs (AMD EPYC).", "CCSD(T) in a quadruple-zeta basis, in PySCF, 6 runs (1 atoms): 5 to 28 s each on 4 vCPUs (AMD EPYC)."]}